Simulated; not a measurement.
{"formula": "Sr2Ag4Zn3Ga", "space_group": "P-4m2", "property": "orbital make-up of the electronic states", "method": {"name": "r²SCAN, with Löwdin's projections of the states", "program": "our DFT code", "known_error": "In our tests on 61 crystals, our DFT code and VASP agreed within 0.05 eV on a centre and 1 point on a share nine times in ten, but another choice of orbitals often changes a share by 10 to 60% of itself, and typically moves a centre by 0.1 eV, or by 0.3 for an early metal's d and 0.7 for a metal's p."}, "notes": ["Our DFT code projects the states on free atoms' orbitals, made orthogonal by Löwdin's method, and our own script averages over energy, so counts and shares are approximate.", "A shell's centre is the mean energy of the middle 80% of its filled states, over all its element's atoms, and its marks are the means around their 10% and 90% points. Its count includes its share of the bonds, so a formally empty shell has one too.", "In our tests against measurement (in arXiv:1505.05245 and arXiv:2007.11150), r²SCAN put the d states of Zn and Cd 1.6 to 3.2 eV too high.", "Energies are from the Fermi level, and states are counted down to −12 eV, or −17 for Zn 3d, Ga 4s and Ga 4p. A shell may have gaps between its marks, so its centre is a mean and needn't be a level. Weight in a distant band can pull a mark far out, and the centre too.", "Densities of states are of both spins, and are converged to about 5%, except beside narrow peaks and in dips. Those at the Fermi level are averaged over about 0.1 eV, so beside a steep edge they take in its tail.", "The empty d shell of Sr is projected on for the shares, and not for the counts.", "The d shell of Sr is wide enough to take in part of the neighbours' states, so its weight at the Fermi level can be too high."], "caution": "Some of these results are doubtful; see the notes after them.", "structure": {"cell": {"a": 4.594, "c": 10.309}, "sites": [["Sr", "2g", 0, 0.5, 0.2505], ["Ag", "1a", 0, 0, 0], ["Ag", "1b", 0.5, 0.5, 0], ["Ag", "2g", 0, 0.5, 0.6263], ["Zn", "1c", 0.5, 0.5, 0.5], ["Zn", "2g", 0, 0.5, 0.8768], ["Ga", "1d", 0, 0, 0.5]], "relaxed_in": "r²SCAN", "starting_structure": "a calculated one from the Alexandria database"}, "values": {"filled_shells": {"Ag 4d": {"electrons_per_atom": 9.9, "centre_eV": -5.18, "lower_mark_eV": -6.2, "upper_mark_eV": -4.5}, "Zn 3d": {"electrons_per_atom": 10.0, "centre_eV": -7.51, "lower_mark_eV": -7.6, "upper_mark_eV": -7.0}, "Ga 4s": {"electrons_per_atom": 1.6, "centre_eV": -6.12, "lower_mark_eV": -8.2, "upper_mark_eV": -1.9}, "Ga 4p": {"electrons_per_atom": 3.0, "centre_eV": -2.28, "lower_mark_eV": -5.8, "upper_mark_eV": -0.3}}, "states_at_the_fermi_level_per_eV_per_atom": 0.41, "mean_states_per_eV_per_atom_in_ranges_from_the_fermi_level": {"−1.5 to 0 eV": 0.36, "−0.3 to 0 eV": 0.41, "0 to 0.3 eV": 0.42, "0 to 1.5 eV": 0.44}, "shares_at_the_fermi_level_percent": {"Sr 4d": 28, "Ga 4p": 18, "Ag 4d": 4, "Ga 4s": 1, "the rest": 48}, "states_at_the_fermi_level_per_eV_per_atom_of_its_element": {"Sr 4d": 0.58, "Ag 4d": 0.041, "Zn 3d": 0.005, "Ga 4s": 0.039, "Ga 4p": 0.75}}, "ground_state": {"method": "r²SCAN", "program": "our DFT code", "energy_above_hull_meV_per_atom": 59, "magnetic_order": "none"}, "notes_on_the_results": {"notes": ["Within 1.5 eV of the Fermi level the density of states, per eV and atom and averaged over about 0.1 eV, is highest (0.52) at +0.45 eV. Within 1.5 eV of the Fermi level it is lowest (0.27) at −1.20 eV.", "The rest of the states lies in shells that aren't named, such as most elements' outer s, or in no orbital, as between the atoms. At the Fermi level it is so large that the named shells are a poor description. Most metals' empty p shells aren't projected on, so their neighbours' counts and shares take in part of that weight."]}, "run_times": {"this_property": ["Our DFT code, r²SCAN single point with density of states, 2 runs (10 atoms, 256 k-points, 1,372-point k-mesh for the density of states): 33 to 35 s each on 16 vCPUs (AMD EPYC).", "Of these, the runs added for the analysis of the shells (methods run: r²SCAN) used 9.3 vCPU-minutes.", "Of these, the runs added for the analysis of the Fermi level (methods run: r²SCAN) used 8.8 vCPU-minutes.", "A calculation may also rest on runs that weren't added for it."]}}